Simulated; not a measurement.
{"material": "amorphous La₀.₇Ti₀.₃O₁.₄₁N₀.₁₆ on GaN", "family": "amorphous insulators on GaN and silicon carbide", "design": {"channel": "GaN", "host": "La", "guest": "Ti", "share": 0.3, "nitrogen": 0.1}, "what": "band alignment of amorphous La₀.₇Ti₀.₃O₁.₄₁N₀.₁₆ on GaN(0001)", "method": "The line-up is the mean of 10 stacks in r²SCAN, and the insulator's edges are the median of 6 vibrating cells in dielectric-dependent PBE0. All were quenched with the learned potential PET-MAD. The channel's edges are HSE06's, with spin–orbit coupling. The code is our DFT code, but for the channel's lattice and spin–orbit shift and the permittivity, which are VASP's. The interfaces are abrupt, with no interlayer. A stack has a gap if r²SCAN gives it over 0.3 eV at its one k-point. The others are averaged in, and the barriers are unsound if they are the majority. The optical permittivity is from r²SCAN in VASP.", "check_against_measurements": {"summary": "Barriers for holes were compared with 18 photoemission values from three groups, mostly of simple oxides on GaN. A change of insulator within one group's values was 0.63 eV off, against 1.03 eV for predicting no change, but among the metal oxides alone it was hardly better than predicting no change. Barriers for electrons failed the same check (1.6 eV off, no better than no change), and oxynitrides, the interface's own dipole and the other properties are unchecked.", "properties": {"barrier for holes": {"bar": "missed, with an error in a change of 0.63 eV, where 0.5 was allowed and predicting no change gives 1.03", "least_change_taken_as_resolved": "0.65 eV"}}, "failed": {"barrier for electrons": "an error in a change of 1.63 eV, against a bar of 0.50 and 1.60 for predicting no change"}}, "known_limit": "Against 12 measured cases on GaN and SiC, ten of this method's conduction edges were within about 0.8 eV, as often high as low. MgO's was about 3 eV too low, and that of an oxide of Al and Ti 1.5 eV too high. So a change in the barrier for electrons between insulators was no better than predicting none.", "caveats": ["By our own rule, a cell is partly crystallised if its cations' strongest Bragg peak is over half a perfect crystal's. Glassy ones have 0.15 to 0.4 of it, and some lie between.", "The hybrid's gaps of these glasses can miss those of real films by about 2 eV either way. Silica's is 9.9 eV against a measured 8.9 (Afanas'ev and Stesmans, 2000), and MgO's barriers on GaN are 2.3 eV for holes and 0.1 for electrons, against a measured 1.2 and 2.8 (Supardan and colleagues, 2019)."], "against_photoemission": "This very pair wasn't compared. In the check's La₂O₃ on GaN, the barrier for holes is 0.97 eV below one group's measured value. Nitrogen moves the valence edge, and this design may miss by another amount.", "percent_of_stacks_with_a_gap": 100.0, "channel_gap_ev": 3.154, "values": {"electron_barrier_ev": 1.522, "hole_barrier_ev": 0.154, "insulator_gap_ev": 4.83, "density_g_cm3": 5.405, "optical_permittivity": 4.403}, "standard_errors_of_sampling": {"electron_barrier_ev": 0.155, "hole_barrier_ev": 0.198, "insulator_gap_ev": 0.126, "density_g_cm3": 0.028, "optical_permittivity": 0.028}, "partly_crystallised_but_counted_with_the_rest": {"stacks": "0 of 10", "cells_of_the_glass": "0 of 6"}, "definitions": "The barrier for holes is the channel's valence edge less the insulator's, and that for electrons is the insulator's conduction edge less the channel's. By our own rule, the glass's valence edge passes over one filled level for every 20 anions, which in oxides usually puts it 0.2 to 0.7 eV under the highest, and with nitrogen can put it further. Its conduction edge passes over up to as many empty levels that are spread over fewer than ten atoms.", "run_times": ["r²SCAN and HSE06 on the channel's crystal in our DFT code (4 atoms): 11 s on 16 vCPUs (Intel Xeon).", "melt, quench and vibrations of the glass with PET-MAD, 6 runs (95 atoms): 1,873 to 1,937 s each on 4 vCPUs (AMD EPYC).", "r²SCAN relaxation of the glass in our DFT code, 6 runs (95 atoms): 375 to 842 s each on 16 vCPUs (Intel Xeon).", "levels of the glass in our DFT code, once with HSE06 and twice with dielectric-dependent PBE0, 6 runs (95 atoms): 301 to 638 s each on 16 vCPUs (AMD EPYC, Intel Xeon).", "melt and quench of the insulator on the channel with PET-MAD, 10 runs (277 atoms): 719 to 3,154 s each on 16 vCPUs (AMD EPYC, Intel Xeon).", "r²SCAN relaxation of the stack in our DFT code, 10 runs (367 atoms): 475 to 1,443 s each on 16 vCPUs (AMD EPYC, Intel Xeon)."]}